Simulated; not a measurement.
{"formula": "Al2Se3", "space_group": "P3m1", "property": "one free layer's structure and bands, and the energy to peel it off the crystal", "method": {"name": "r²SCAN+rVV10", "program": "dft", "known_error": "In our tests its exfoliation energies lay within the wide scatter of measurements for three crystals and 35% under the one measurement for a fourth, the gaps of 11 monolayers were on average a fifth narrower than tunnelling spectra give on a substrate (which itself narrows them), and the ionisation energies of three dichalcogenides were within 0.15 eV of the usual values on a substrate, so that with the narrow gaps their affinities came out 0.4 to 0.6 eV too large, while wide-gap BN's ionisation energy was 1.5 eV too small."}, "notes": ["A layer's two faces differ, and the crystal's layers all point one way, so the free layer's energy includes that of the field across it, which the crystal lacks.", "The layer is polar, so its ionisation energies and affinities are for its lower face and then its upper one, by the heights in its structure.", "The layer's values leave out spin–orbit coupling.", "The shortest contact between the crystal's layers is Se–Se.", "The layer was relaxed with about 14 Å of vacuum between its images, keeping its symmetry, and wasn't tested for distortions or unstable vibrations. Its cell is converged to about 0.3% by its stress, with any steps made between relaxations in fixed cells.", "The space group and the ground state are the bulk crystal's, as are the sizes of the errors in the later notes, though their warnings about the method hold for the layer too.", "The remaining notes are on the crystal's structure and ground state.", "The gap in r²SCAN+rVV10 is typically 20 to 30% too narrow, by our tests."], "caution": "Some of these results are doubtful; see the notes after them.", "values": {"exfoliation_energy_meV_per_Å2": 22.0, "exfoliation_energy_meV_per_atom": 54, "exfoliation_energy_from_a_better_stacking_meV_per_Å2": 22.5, "layer_band_gap_eV": 1.81, "layer_gap_is_direct": false, "layer_least_direct_gap_eV": 2.27, "layer_valence_top_at": "a point 0.2 of the way from Γ to M", "layer_conduction_bottom_at": "M", "layer_ionisation_energy_eV": [6.86, 4.93], "layer_electron_affinity_eV": [5.05, 3.12], "layer_step_in_vacuum_level_eV": 1.94, "layer_magnetic_order": "none", "layer_thickness_between_outermost_nuclei_Å": 6.2, "layer_strain_when_freed_percent": 0.0, "layer_spacing_in_the_crystal_Å": 9.42, "shortest_contact_between_layers_Å": 3.89}, "structure": {"free_layer": {"layer_group_in_its_standard_setting": "p3m1", "cell": {"a": 3.751, "b": 3.751, "gamma": 120.0}, "columns": ["element", "x", "y", "height_Å"], "atoms": [["Al", 0.6667, 0.3333, -1.901], ["Al", 0.3333, 0.6667, 1.99], ["Se", 0.0, 0.0, -3.102], ["Se", 0.3333, 0.6667, -0.311], ["Se", 0.6667, 0.3333, 3.102]], "relaxed_in": "r²SCAN+rVV10"}, "bulk_crystal": {"cell": {"a": 3.751, "c": 9.421}, "sites": [["Al", "1a", 0, 0, 0], ["Al", "1b", "1/3", "2/3", 0.4106], ["Se", "1a", 0, 0, 0.2471], ["Se", "1b", "1/3", "2/3", 0.8849], ["Se", "1c", "2/3", "1/3", 0.5415]], "relaxed_in": "r²SCAN+rVV10", "starting_structure": "a calculated one from the Alexandria database"}}, "ground_state": {"method": "r²SCAN+rVV10", "program": "dft", "energy_above_hull_meV_per_atom": 22, "magnetic_order": "none"}, "notes_on_the_results": {"notes": ["By an estimate from runs of rigid layers, the crystal would gain 0.5 meV/Å² by sliding its layers to another stacking.", "Where the edges lie is less sure than the gap, since other valleys may come close.", "The layer's gap in HSE06 isn't given, since that is set up only for a layer with a gap of its own whose two faces' vacuum levels differ by under 0.5 eV.", "The remaining notes are on the crystal's structure and ground state.", "The crystal's relaxation began in space group Cm with 5 atoms in the primitive cell, and ended within 0.03 Å of the higher symmetry of space group P3m1.", "The crystal lies 22 meV per atom above another structure of this formula, one built by analogy with a form of GaCrSe₃, in space group Pnma.", "Another structure of this formula, a measured one (COD 2310488) in space group Cc, lies 16 meV per atom below the crystal."]}, "run_times": {"this_property": ["r²SCAN+rVV10 single point, 6 runs (5 atoms): from 4 s (36 k-points, cell with vacuum) to 9 s (108 k-points) on 4 vCPUs, summing to 42 s.", "r²SCAN+rVV10 relaxation in a fixed cell, 2 runs (5 atoms, 36 k-points, cell with vacuum): 8 s (4 steps) and 9 s (5 steps) on 4 vCPUs (Intel Xeon).", "r²SCAN+rVV10 single point with band energies, 3 runs (5 atoms, 36 k-points, cell with vacuum): from 12 s (bands at 43 k-points) to 14 s (bands at 77 k-points) on 4 vCPUs, summing to 39 s.", "Together these used 6.5 vCPU-minutes."]}}